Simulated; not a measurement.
{"formula": "MgCd2Se2S", "space_group": "Cmc2_1", "property": "spin–orbit splittings at the band edges", "method": {"name": "r²SCAN with spin–orbit coupling", "program": "dft", "known_error": "In our tests on 11 semiconductors with no atom heavier than tellurium, r²SCAN's split-off energies were typically 5% under the measured ones (in Carrier and Wei, arXiv:cond-mat/0403409), while its gaps are usually too narrow, and its spin splittings have had only one test against measurement (Sakano et al., arXiv:1205.3005)."}, "notes": ["The bands, and so the gap, were made self-consistent with spin–orbit coupling, with no atom moved.", "The remaining notes are on the crystal's structure and ground state.", "The gap in r²SCAN+rVV10 is typically 20 to 30% too narrow, by our tests."], "structure": {"cell": {"a": 12.679, "b": 7.286, "c": 6.844}, "sites": [["Mg", "4a", 0, 0.153, 0], ["Cd", "8b", 0.1608, 0.3266, 0.4818], ["Se", "8b", 0.1607, 0.327, 0.869], ["S", "4a", 0, 0.1538, 0.3571]], "relaxed_in": "r²SCAN+rVV10", "starting_structure": "a calculated one from the Alexandria database"}, "values": {"r²SCAN_gap_without_the_coupling_eV": 2.02, "r²SCAN_gap_with_the_coupling_eV": 1.94, "valence_top_at": "Γ", "conduction_bottom_at": "Γ", "valence_split_off_energy_eV": 0.28, "valence_spin_splitting_meV": 0, "valence_spin_splitting_coefficient_α_eV_Å": "under 0.05", "conduction_spin_splitting_meV": 0, "conduction_spin_splitting_coefficient_α_eV_Å": "under 0.05"}, "ground_state": {"method": "r²SCAN+rVV10", "program": "dft", "energy_above_hull_meV_per_atom": 42, "magnetic_order": "none"}, "notes_on_the_results": {"notes": ["Without the coupling, the valence edge at Γ has three levels within 73 meV. With it, the second pair of levels there lies 35 meV lower than the first, and the third 305 meV lower. That fits one threefold level which the crystal field has split, with a split-off energy of 282 meV, though the levels' orbitals weren't examined.", "Without the coupling, the conduction edge isn't a threefold level that lies clear of the other bands, so it gets no split-off energy.", "Spins at the valence edge: the band's two branches lie within 1 meV of each other. Near Γ they have no splitting that is linear in k, or one with a coefficient under 0.05 eV Å.", "Spins at the conduction edge: the band's two branches lie within 1 meV of each other. Near Γ they have no splitting that is linear in k, or one with a coefficient under 0.05 eV Å."]}, "run_times": {"this_property": ["r²SCAN single point, 2 runs (12 atoms): 14 s (36 k-points) and 30 s (120 k-points) on 4 vCPUs (AMD EPYC).", "r²SCAN single point with band energies, 2 runs (12 atoms, 36 k-points): 13 s (bands at 4 k-points) and 38 s (bands at 55 k-points) on 4 vCPUs (AMD EPYC).", "r²SCAN+SOC single point with band energies (12 atoms, 36 k-points, with a search for the band edges over many further k-points): 55 s on 16 vCPUs (AMD EPYC).", "Together these used 21 vCPU-minutes."]}}